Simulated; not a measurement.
{"formula": "LiMnRuO6", "space_group": "C2", "property": "relaxed structure and formation energy", "method": {"name": "r²SCAN", "program": "dft", "known_error": "On oxides and halides in our tests, it missed measured formation enthalpies by 0.07 eV per atom and volumes by 1% on average. Its competing phases and elements may have used any of our builds. Put on one zero, their energies agreed within 0.13 meV per atom in nine of ten, but about one magnetic run in fifty ended in another state."}, "notes": ["DFT took every step of the relaxation. No distortion of lower symmetry was looked for, except any that an order of spins or orbitals brings, so the crystal may be unstable against one.", "The hull is built from a list of measured and predicted phases of these elements, in the same method. Most of those were relaxed by a learned potential and then loosely by DFT, which in a few left the potential's cell as it was.", "In our tests the cohesive energies of 22 transition metals missed by 0.4 eV per atom on average, and a compound carries its elements' errors in proportion.", "A label such as O1 counts that element's sites, in the structure's order.", "Our list of phases has no other structure of this formula, so none was compared.", "Its gap is called direct or indirect in the zone of the magnetic cell, which is twice as large as the crystal's primitive cell and folds its bands.", "The calculation leaves out spin–orbit coupling, which is strong on Ru, and can change or remove the moments, and with them the order and any gap.", "r²SCAN can choose the wrong magnetic order, or give one to a crystal that really has none."], "caution": "Some of these results are doubtful; see the notes after them.", "values": {"formation_energy_eV_per_atom": -1.336, "energy_above_hull_meV_per_atom": 170, "cohesive_energy_eV_per_atom": 4.46, "band_gap_eV": 0.31, "gap_is_direct": false, "least_direct_gap_eV": 0.33, "density_g_per_cm3": 4.14, "volume_Å3_per_atom": 11.55, "magnetic_order": "antiferromagnetic", "kind_of_order_is_decided_in_this_method": true, "net_moment_μB_per_formula_unit": 0.0, "dimensions_of_bonding": 3, "is_polar": true, "nearest_neighbours_Å": {"Mn–O": 1.86, "Ru–O": 1.86, "Li–O": 2.09}, "neighbours": {"Li": "6 O (2 at 2.09, 2 at 2.18 and 2 at 2.19 Å) [LiO₆ octahedron, angles 72 to 121°]", "Mn": "6 O (4 at 1.86 and 2 at 1.87 Å) [MnO₆ octahedron, angles 79 to 104°]", "Ru": "6 O (2 at 1.86, 2 at 1.88 and 2 at 1.90 Å) [RuO₆ octahedron, angles 78 to 101°]", "O1": "1 Mn at 1.87 Å, 1 Ru at 1.88 Å and 1 Li at 2.09 Å", "O2": "1 Ru at 1.86 Å, 1 Mn at 1.86 Å (Ru–O–Mn 102°) and 1 Li at 2.19 Å", "O3": "1 Mn at 1.86 Å, 1 Ru at 1.90 Å (Mn–O–Ru 100°) and 1 Li at 2.18 Å"}, "shortest_distances_of_other_pairs_Å": {"Mn–Ru": 2.89, "Li–Mn": 3.04, "Li–Ru": 3.14}, "lowest_mixture_of_other_formulas": [{"formula": "LiRu3O8", "space_group": "P2_1/c", "share_of_atoms": 0.444, "formation_energy_eV_per_atom": -1.233, "structure_is_by_analogy": true}, {"formula": "Li4Mn5O12", "space_group": "C2/c", "share_of_atoms": 0.389, "formation_energy_eV_per_atom": -2.17, "structure_is_from": "the Materials Project"}, {"formula": "O2", "space_group": "C2/m", "share_of_atoms": 0.111, "formation_energy_eV_per_atom": -0.028, "structure_is_from": "the Materials Project"}, {"formula": "MnO2", "space_group": "P4_2/mnm", "share_of_atoms": 0.056, "formation_energy_eV_per_atom": -2.008, "structure_is_from": "the Materials Project"}], "energy_above_that_mixture_meV_per_atom": 170, "lower_form_from_a_second_start": {"space_group": "P312", "cell": {"a": 4.944, "c": 4.46}, "sites": [["Li", "1a", 0, 0, 0], ["Mn", "1d", "1/3", "2/3", 0.5], ["Ru", "1f", "2/3", "1/3", 0.5], ["O", "6l", 0.0019, 0.3658, 0.2729]]}}, "structure": {"cell": {"a": 4.903, "b": 8.833, "c": 4.967, "beta": 104.84}, "sites": [["Li", "2a", 0, 0, 0], ["Mn", "2b", 0, 0.4547, 0.5], ["Ru", "2b", 0, 0.7817, 0.5], ["O", "4c", 0.1896, 0.6172, 0.706], ["O", "4c", 0.239, 0.8255, 0.2735], ["O", "4c", 0.2503, 0.4251, 0.2801]], "relaxed_in": "r²SCAN", "before_relaxation": {"source": "a calculated one from the Open Quantum Materials Database", "space_group": "C2", "cell": {"a": 4.94, "b": 8.771, "c": 4.855, "beta": 107.19}, "sites": [["Li", "2a", 0, 0, 0], ["Mn", "2b", 0, 0.4561, 0.5], ["Ru", "2b", 0, 0.7838, 0.5], ["O", "4c", 0.2039, 0.6196, 0.72], ["O", "4c", 0.2357, 0.8186, 0.2643], ["O", "4c", 0.2475, 0.4321, 0.2705]]}}, "notes_on_the_results": {"notes": ["Through its 6 O, Li shares edges with 2 Mn and 2 Ru, and corners with 2 Mn and 2 Ru. Through its 6 O, Mn shares edges with 2 Li and 3 Ru, and corners with 2 Li. Through its 6 O, Ru shares edges with 2 Li and 3 Mn, and corners with 2 Li.", "Started from a learned potential's guess instead, DFT relaxes the crystal into another form, with space group P312 and 10.49 Å³ per atom, which is 9 meV per atom lower, and which the energy above the hull doesn't count. That form is antiferromagnetic, with moments of up to 2.31 μB within atomic spheres.", "Neighbours in that form: Li has 6 O at 2.18 Å [LiO₆ octahedron]. Mn has 6 O at 1.87 Å [MnO₆ octahedron, angles 81 to 93°]. Ru has 6 O at 1.88 Å [RuO₆ octahedron, angles 80 to 94°]. O has 1 Mn at 1.87 Å, 1 Ru at 1.88 Å (Mn–O–Ru 99°) and 1 Li at 2.18 Å. The shortest Mn–Ru distance is 2.85 Å, Li–Mn 3.62 Å and Li–Ru 3.62 Å.", "The other values and the later notes are of the crystal, and not of that form.", "The formation energy is relative to bcc Li, antiferromagnetic δ-Mn (lower in r²SCAN than its usual form), hcp Ru and O₂ molecules.", "In its magnetic order, a distortion strains the crystal by up to 0.4% and shifts atoms by up to 0.03 Å, which is averaged out in the structure that is given.", "Without a U, the gap in r²SCAN of a compound with moments on an open d shell can be several times too narrow."]}, "run_times": {"relaxation_and_ground_state": ["The learned potential PET-OMat, first guess at the structure, which DFT may not use (9 atoms): 10 s on 4 vCPUs (AMD EPYC).", "r²SCAN single point, 24 runs: from 10 s (9 atoms, 5×5×5 k-mesh, light settings) to 29 s (18 atoms, 72 k-points, spin-polarised, light settings) on 4 vCPUs (Intel Xeon), summing to 7.7 min.", "r²SCAN single point, 23 runs (spin-polarised): from 5 s (18 atoms, 96 k-points, light settings) to 31 s (36 atoms, 36 k-points, light settings) on 16 vCPUs, summing to 5.6 min.", "r²SCAN relaxation, 18 runs: from 7 s (9 atoms, 432 k-points, spin-polarised, 2 steps) to 1.7 min (18 atoms, 224 k-points, spin-polarised, 9 steps) on 16 vCPUs, summing to 9.3 min.", "r²SCAN single point (18 atoms, 96 k-points, spin-polarised, light settings): 8 s on 16 vCPUs (AMD EPYC).", "r²SCAN single point with band energies, 3 runs (18 atoms, 180 k-points, spin-polarised): from 23 s (bands at 39 k-points) to 86 s (bands at 359 k-points) on 16 vCPUs (Intel Xeon), summing to 2.3 min.", "Together these used 5.1 vCPU-hours."]}}